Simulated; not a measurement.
{"formula": "Te3Br", "space_group": "P-1", "property": "band gap", "method": {"name": "HSE06, without phonons or spin–orbit coupling, but for the values that name the coupling", "program": "dft", "known_error": "In our tests on 150 semiconductors to which it gave 1 to 4 eV, HSE06 missed the measured gap by 0.3 eV on average, and was up to about 1 eV too narrow in ionic ones."}, "notes": ["HSE06's band edges were sought on its k-mesh, at points where the ground state's bands lie at or near their edges, and where its own levels pointed to a narrower gap. So a place that symmetry doesn't fix is usually taken from those bands, and is only rough.", "The change that spin–orbit coupling makes to the gap is from HSE06 made self-consistent with it.", "In our tests on 16 gaps under 4 eV, HSE06 with the coupling was 0.2 eV narrower than measured on average, and it can be 1 eV narrower in an ionic crystal.", "Coordinates of k are in the reciprocal axes of the conventional cell."], "values": {"band_gap_eV": 1.21, "gap_type": "indirect", "valence_top_at": "near k = (0.19, 0.31, 0.18)", "conduction_bottom_at": "zone-boundary point k = (0.5, 0, 0)", "least_direct_gap_eV": 1.35, "least_direct_gap_at": "zone-boundary point k = (0.5, 0, 0)", "band_gap_with_spin_orbit_eV": 1.13, "least_direct_gap_with_spin_orbit_eV": 1.23}, "structure": {"cell": {"a": 6.759, "b": 6.854, "c": 6.875, "alpha": 105.78, "beta": 93.8, "gamma": 103.71}, "sites": [["Te", "2i", 0.0315, 0.161, 0.4031], ["Te", "2i", 0.3255, 0.6946, 0.425], ["Te", "2i", 0.3194, 0.4764, 0.7193], ["Br", "2i", 0.3286, 0.1696, 0.9568]], "relaxed_in": "r²SCAN+rVV10", "starting_structure": "a calculated one from the Alexandria database"}, "ground_state": {"method": "r²SCAN+rVV10", "program": "dft", "energy_above_hull_meV_per_atom": 43, "band_gap_eV": 0.84, "band_gap_with_spin_orbit_eV": 0.79, "magnetic_order": "none"}, "run_times": {"this_property": ["HSE06 single point with band energies (8 atoms, 60 k-points, bands at 11 k-points): 36 s on 32 vCPUs (Intel Xeon).", "HSE06 single point with band energies (8 atoms, 18 k-points, bands at 2 k-points): 9 s on 16 vCPUs (Intel Xeon).", "HSE06+SOC single point with band energies (8 atoms, 18 k-points, bands at 2 k-points): 2.1 min on 16 vCPUs (Intel Xeon).", "Together these used 55 vCPU-minutes."]}}